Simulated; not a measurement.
{"formula": "TlIn2PuCl6", "space_group": "P2_1/c", "property": "magnetic ground state among collinear orders", "method": {"name": "r²SCAN+U (U = 1 eV on Pu)", "program": "dft", "known_error": "Our tests don't give its error for the magnetic order of a compound of Np or Pu, and it can choose the wrong order, or give one to a crystal that really has none."}, "notes": ["The moments are spins alone, and a site's is that within a sphere whose radius is about 0.4 of its atom's shortest bond.", "The values with spin–orbit coupling rest on a further run, with no atom moved and the spins started along c. All the others leave it out. A small change in an actinide's spin doesn't show that the coupling matters little.", "The moments on plutonium are the spins alone, without the orbital moment, which opposes the spin and is usually as large or larger. The real moments on plutonium, and their order, may be quite different, or they may vanish. With five 5f electrons plutonium's real moment is about 1 μB at most, and with six it is zero, so a larger spin here doesn't mean a larger real moment.", "With spin–orbit coupling a gap in r²SCAN+U is usually too narrow, so it needn't be nearer the real one than the gap without."], "caution": "Some of these results are doubtful; see the notes after them.", "structure": {"cell": {"a": 7.306, "b": 8.47, "c": 12.264, "beta": 120.65}, "sites": [["Tl", "2a", 0, 0, 0], ["In", "4e", 0.1997, 0.0735, 0.7321], ["Pu", "2d", 0.5, 0, 0.5], ["Cl", "4e", 0.1439, 0.1533, 0.4653], ["Cl", "4e", 0.2518, 0.7347, 0.4122], ["Cl", "4e", 0.4203, 0.0769, 0.2637]], "relaxed_in": "r²SCAN+U (U = 1 eV on Pu)", "starting_structure": "a calculated one from the Alexandria database"}, "values": {"magnetic_order": "ferromagnetic", "kind_of_order_is_decided_in_this_method": false, "net_moment_μB_per_formula_unit": 5.0, "magnetisation_T": 0.18, "site_moments_μB": {"Pu": 4.72}, "with_spin_orbit": {"sizes_of_spin_moments_μB": {"Pu": 4.55}, "net_spin_moment_μB_per_formula_unit": 4.85}, "without_it_on_the_same_k_points": {"sizes_of_spin_moments_μB": {"Pu": 4.72}, "net_spin_moment_μB_per_formula_unit": 5.0}, "list_of_orders": [{"order": "spins opposed in all of the Pu–Pu pairs at 7.31 Å and none at 7.45 Å", "energy_meV_per_magnetic_atom": -0.2}, {"order": "spins opposed in all of the Pu–Pu pairs at 7.31 Å and half at 7.45 Å", "energy_meV_per_magnetic_atom": -0.1}, {"order": "spins opposed in all of the Pu–Pu pairs at 7.31 Å and all at 7.45 Å", "energy_meV_per_magnetic_atom": -0.1}, {"order": "spins opposed in none of the Pu–Pu pairs at 7.31 Å and all at 7.45 Å", "energy_meV_per_magnetic_atom": -0.1}, {"order": "parallel spins", "energy_meV_per_magnetic_atom": 0}]}, "ground_state": {"method": "r²SCAN+U", "program": "dft", "energy_above_hull_meV_per_atom": 38}, "notes_on_the_results": {"notes": ["By their coarse meshes of k-points, the list's energies can be several meV off.", "The magnetic order is undecided, since the lowest states are too close to rank with confidence. One of them has opposed spins and no net moment, and the values are for another. The spins lie 7.3 Å or more apart and hardly couple, so they would be paramagnetic at all but the lowest temperatures.", "This is the lowest state found from six collinear starts. The list's distances and energies, per Pu, are from rougher runs with fewer k-points, on the structure relaxed from parallel spins. With the full k-points, and relaxed only where that promised a gain, the best other state lies within 0.1 meV per Pu of it. The gap depends on the order: in r²SCAN+U and on the same k-points, another state, with opposed spins and no net moment, has a gap that is 0.05 eV wider. The list leaves out further states, from 0.0 up.", "The electrons with a U may settle in several states, and this is the lowest that a search found in this cell."]}}